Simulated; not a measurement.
{"property": "capture of carriers at a defect's level", "host": "Hf₀.₅Zr₀.₅O₂ in hafnia's polar orthorhombic form, with Hf and Zr in alternate (001) planes", "formula": "HfZrO4", "space_group": "Pc", "defect": "W on a site of Hf next to an interstitial O", "symbol": "W_Hf–O_i", "level": "(-1/-2)", "series": ["Capture at the levels of W_Hf–O_i in Hf₀.₅Zr₀.₅O₂ in hafnia's polar orthorhombic form, with Hf and Zr in alternate (001) planes", "Capture at the (-1/-2) level of W_Hf in Hf₀.₅Zr₀.₅O₂ in hafnia's polar orthorhombic form, with Hf and Zr in alternate (001) planes, alone and with a neighbouring defect", "Capture at the (-1/-2) level of O_i in Hf₀.₅Zr₀.₅O₂ in hafnia's polar orthorhombic form, with Hf and Zr in alternate (001) planes, alone and with a neighbouring defect"], "method": "Every value is calculated by DFT, and not measured, in our plane-wave PAW DFT code. Each is under its method's name: the screened hybrid HSE06; DD-r²SCAN, which is r²SCAN with a share of 1/ε∞ = 0.205 of unscreened exact exchange; the middle-range hybrid HISS; or plain r²SCAN, whose gap is too narrow. The cell has 144 sites, on r²SCAN's lattice, with one mean-value k-point and smooth cutoffs centred on 510 eV (HSE06 and HISS) and 540 eV (DD-r²SCAN and r²SCAN). Each charge's start came from a search of many sites, shapes and spins in r²SCAN and HSE06, on an earlier build. HSE06 relaxed those starts. To find two states that a downhill path joins, one charge's structure is then given the other charge and relaxed. Each method relaxed both states at those spins, and followed each along the line through the minima, with closed shells kept unpolarised. Lower electronic states were searched for at both minima's structures, and not at the other points. The points take a looser SCF tolerance than the default, which moved a test's energy by under 0.2 meV. Where the carrier leaves its orbital on the defect, the difference of the two curves is extended as a straight line. Levels have Kumagai and Oba's correction (Phys. Rev. B 89, 195205), and count from that method's own band edges. The ions beyond the cell are added, as a second vibration that a point charge displaces, to the relaxation energies, Huang–Rhys factors, light, barriers and cross-sections. Cross-sections follow Alkauskas, Yan and Van de Walle (Phys. Rev. B 90, 075202), on each method's anharmonic curves. All take HSE06's electron–phonon coupling with the bands within 26 meV of the edge, uncorrected for the cell's charge, and a point charge's Sommerfeld factor at HSE06's harmonic mean mass. That analysis is by our own code. There is no spin–orbit coupling, dispersion term, vibrational entropy or narrowing of the gap by vibrations.", "lab_check": {"result": "This kind missed most of the marks that were set before it was compared with measurements. Only its levels passed. The figures are HSE06's, mostly for Si, Ge and GaN, and no gate oxide or silicon nitride was checked.", "levels": "Passed in HSE06 and DD-r²SCAN, and missed in the other two. 55 of 57 were found, and missed by 0.13 eV on average (10% of the gap), and by up to 0.67. DD-r²SCAN's missed by 0.13, HISS's by 0.18 and r²SCAN's by 0.28. Differences within a host missed by 0.14 eV, which is 90% of their mean size, though those over 0.2 eV had the right sign in 93% of pairs. The only three in oxides (Ga₂O₃ and ZnO) were all about 0.4 eV too shallow (34 to 71% of their depth). HSE06's gaps of GaN and AlN are 8% too narrow, and the other hybrids' 5 to 16% too wide. Oxides' gaps may be further off.", "relaxation_energies": "Missed. 20 were too large by 0.17 eV on average (53% of the measured mean), as an offset and not a factor, and the other hybrids' were larger still. In GaN about 0.07 eV of that comes from how the measured ones are defined. Changes within a host were good to 28%, and those over 0.1 eV had the right sign in 96% of pairs. Ten phonon energies were 37% too low, largely as they leave out the ions beyond the cell.", "light": "Missed. All 16 energies were too low, by 0.45 eV on average (17%; DD-r²SCAN's missed by 12% and HISS's by 11%) and by up to 1.3 in ZnO, though changes over 0.2 eV within a host all had the right sign. Ten widths in GaN were within 11% on average, but their order was unreliable.", "cross_sections": "Missed badly. 30 of 44 got a value. The 16 that release under three times their relaxation energy were off by a median factor of 10, and by up to 10⁵. The other 14 were off by a median factor of about 6,000, and by up to 10¹⁰ or more, nearly all too low, as were all 7 at attractive centres.", "barriers": "Missed. The cross-sections' own had a value for only 11, which missed by 0.02 eV on average, or as much as their size. Of the 16 classical barriers on the curves, 8 were under 0.1 eV, and the rest were 0.12 to 2.3 eV. So a high barrier or a small cross-section here doesn't show that the real capture is slow."}, "known_error": "A random sample, of 69 levels of 25 defects, was repeated in HSE06 in a cell about twice as large, at one k-point. In gaps over 2 eV the levels moved by 0.3% of the gap on average, the relaxation energies by 1.5% of their mean and the barriers by 5% of theirs. In narrower gaps those were 1.3%, 7% and 27%, the last mostly in a few cases. Cross-sections typically moved under twofold, but at worst by over 10⁵ (in Ge). By the later, fuller set of those repeats, about one in nine distances between the minima, and one in seven Huang–Rhys factors, moved by 10% or more. Searching 26 crossings in all coordinates changed their barriers by about 20% of their mean, and lowered 5 by over 0.1 eV. In a small cell, VASP's HSE06 repeated 172 sums of the two relaxation energies to 0.3% of their mean in the wider gaps, and to 0.5% in the narrower. In one more it ended in another electronic state, and was 55% higher. A barrier that rests on an extended curve is rough. Searching 61 defects again, with three times the random moves, found a lower state at 7 of their 183 stable charges (4%).", "definitions": "Q is the mass-weighted distance along the straight line from the higher charge's minimum (x = 0) to the lower's (x = 1). A charge's relaxation energy is its energy at the other's structure above its own minimum. Its phonon energy is from the cell's curvature along Q about that minimum, and its Huang–Rhys factor counts the phonons in its relaxation. A barrier on the curves is the least classical energy at which the two states meet, with the carrier at its band's edge. Tunnelling or a crossing off the line can make a real activation energy far lower, and a repulsive centre's field adds to it. Marcus's is (released − λ)²/4λ, for the mean relaxation energy λ, where the two are within twofold. A capture is inverted if it releases more than the final charge's relaxation energy. Light's energies are vertical ones, between the level and that band's edge. They're given where they lie in the gap and both charges keep the carrier on the defect, and don't show that it glows. A width is at half height, for a Gaussian. It takes one vibration along the line for all those in the cell, and so is narrower than they would give wherever soft and stiff ones both take part. A cross-section is for direct capture by many phonons alone, into one final structure, and is the coefficient over √(3kT/m), with the density-of-states mass. It leaves out capture through excited or hydrogen-like states, other vibrations, Auger capture and light, so a real one can be far larger. The carrier is taken to be in its band, though many oxides trap holes by themselves. A host's atom between the sites, with an empty site beside it, has sometimes just swung aside by about 1 Å, with its bonds whole. A small v is a vacancy.", "notes_with_values_in_HSE06_unless_they_name_another_method": ["In this host HSE06 traps a hole with no defect, about 0.35 eV from its band's edge. So a defect binds one only by as much as its level is deeper than that."], "band_gap_eV": {"HSE06": 5.62, "DD-r²SCAN": 6.33, "HISS": 6.49, "r²SCAN": 4.47}, "level_above_valence_band_eV": {"HSE06": 3.98, "DD-r²SCAN": 4.27, "HISS": 4.45, "r²SCAN": 3.32}, "distance_between_the_minima_u½Å": {"HSE06": 2.49, "DD-r²SCAN": 2.48, "HISS": 2.35, "r²SCAN": 2.43}, "longest_move_of_an_atom_Å": {"HSE06": 0.25, "DD-r²SCAN": 0.25, "HISS": 0.23, "r²SCAN": 0.25}, "part_of_each_relaxation_energy_from_ions_beyond_the_cell_eV": 0.29, "states": [{"charge": -1, "net_spin_μB": 1, "structure_in_HSE06": "One O lies between the sites, with 1 W at 2.00 Å, 1 Hf at 2.11 Å, 1 Zr at 2.15 Å and 6 O at 2.30 to 2.67 Å. One W lies 0.30 Å from a 7-fold site of Hf, with 7 O at 1.85 to 2.24 Å. One O lies between the sites, with 1 W at 1.85 Å, 2 Zr at 2.30 to 2.38 Å and 7 O at 2.30 to 2.74 Å. A 3-fold site of O is empty, 1.24 Å from the O, 1.92 Å from the W and 1.18 Å from the O.", "relaxation_energy_eV": {"HSE06": 1.06, "DD-r²SCAN": 1.09, "HISS": 1.13, "r²SCAN": 0.98}, "phonon_energy_meV": {"HSE06": 35, "DD-r²SCAN": 36, "HISS": 39, "r²SCAN": 34}, "Huang_Rhys_factor": {"HSE06": 25.0, "DD-r²SCAN": 26.0, "HISS": 25.0, "r²SCAN": 24.0}}, {"charge": -2, "net_spin_μB": 2, "structure_in_HSE06": "One O lies between the sites, with 1 W at 2.03 Å, 1 Hf at 2.10 Å, 1 Zr at 2.13 Å and 6 O at 2.33 to 2.65 Å. One W lies 0.31 Å from a 7-fold site of Hf, with 7 O at 2.03 to 2.20 Å. One O lies between the sites, with 1 W at 2.03 Å, 2 Zr at 2.09 to 2.25 Å and 5 O at 2.33 to 2.70 Å. A 3-fold site of O is empty, 1.28 Å from the O, 1.96 Å from the W and 1.13 Å from the O.", "relaxation_energy_eV": {"HSE06": 1.16, "DD-r²SCAN": 1.21, "HISS": 1.26, "r²SCAN": 1.01}, "phonon_energy_meV": {"HSE06": 35, "DD-r²SCAN": 36, "HISS": 38, "r²SCAN": 33}, "Huang_Rhys_factor": {"HSE06": 29.0, "DD-r²SCAN": 29.0, "HISS": 29.0, "r²SCAN": 25.0}}], "electron_capture": {"reaction": "W_Hf–O_i(-1) + e⁻ → W_Hf–O_i(-2)", "centre": "repulsive", "energy_released_eV": {"HSE06": 1.64, "DD-r²SCAN": 2.06, "HISS": 2.04, "r²SCAN": 1.14}, "barrier_rests_on_an_extended_curve_in": "r²SCAN", "barrier_on_the_curves_eV": {"HSE06": 0.06, "r²SCAN": 0.0}, "Marcus's_barrier_eV": {"HSE06": 0.06, "DD-r²SCAN": 0.18, "HISS": 0.15, "r²SCAN": 0.01}, "emitted_light_eV": {"HSE06": 0.48, "DD-r²SCAN": 0.86, "HISS": 0.78, "r²SCAN": 0.13}, "its_width_at_0_K_eV": {"DD-r²SCAN": 0.55, "HISS": 0.58}, "absorbed_light_that_frees_the_carrier_eV": {"HSE06": 2.7, "DD-r²SCAN": 3.16, "HISS": 3.17, "r²SCAN": 2.13}, "doubts_on_the_cross_section": "With the coupling at W_Hf–O_i(-1) instead, HSE06 gives 6e-19 cm².", "direct_multiphonon_cross_section_at_300_K_cm²": {"HSE06": 1.2e-17, "DD-r²SCAN": 7.8e-19, "HISS": 1.8e-18, "r²SCAN": 4.2e-17}, "its_range_among_the_hybrids_in_decades": 1.2, "in_HSE06": {"coupling_eV_per_u½Å": 0.013, "coupling_taken_at": "W_Hf–O_i(-2)", "Sommerfeld_factor_at_300_K": 0.015, "coefficient_at_300_K_cm³_per_s": 1e-10, "cross_section_cm²": {"150 K": 2.5e-18, "450 K": 2.5e-17}, "its_activation_energy_near_300_K_eV": 0.05}}, "hole_capture": {"reaction": "W_Hf–O_i(-2) + h⁺ → W_Hf–O_i(-1)", "centre": "attractive", "energy_released_eV": {"HSE06": 3.98, "DD-r²SCAN": 4.27, "HISS": 4.45, "r²SCAN": 3.32}, "barrier_rests_on_an_extended_curve_in": "HSE06, DD-r²SCAN, HISS and r²SCAN", "barrier_on_the_curves_eV": {"HSE06": "over 2.5", "DD-r²SCAN": "over 2.5", "HISS": "over 2.5"}, "Marcus's_barrier_eV": {"HSE06": 1.86, "DD-r²SCAN": 2.11, "HISS": 2.22, "r²SCAN": 1.36}, "emitted_light_eV": {"HSE06": 2.92, "DD-r²SCAN": 3.17, "HISS": 3.32, "r²SCAN": 2.34}, "its_width_at_0_K_eV": {"HSE06": 0.48, "DD-r²SCAN": 0.49, "HISS": 0.51, "r²SCAN": 0.48}, "absorbed_light_that_frees_the_carrier_eV": {"HSE06": 5.14, "DD-r²SCAN": 5.47, "HISS": 5.71, "r²SCAN": 4.34}, "doubts_on_the_cross_section": "In HSE06 the capture releases over three times its relaxation energy, where one vibration gives far too little, and other routes usually take over. An attractive centre often captures much faster through its hydrogen-like states.", "direct_multiphonon_cross_section_at_300_K_cm²": {"HSE06": "under 1e-24", "DD-r²SCAN": "under 1e-24", "HISS": "under 1e-24", "r²SCAN": "under 1e-24"}, "in_HSE06": {"coupling_eV_per_u½Å": 0.025, "coupling_taken_at": "W_Hf–O_i(-1)", "Sommerfeld_factor_at_300_K": 18.0}}, "agreement_between_methods": {"the_level_lies": {"in the gap's upper half": "HSE06, DD-r²SCAN, HISS and r²SCAN"}, "the_lower_barrier_on_the_curves_is": {"the electron's": "HSE06, DD-r²SCAN, HISS and r²SCAN"}, "the_electron's_capture_is": {"inverted": "HSE06, DD-r²SCAN, HISS and r²SCAN"}, "the_hole's_capture_is": {"inverted": "HSE06, DD-r²SCAN, HISS and r²SCAN"}, "range_of_λ_among_the_hybrids_as_percent_of_its_mean": 8}, "atoms_in_HSE06": {"orbital_that_takes_the_carrier": "By Löwdin's projections at x = 0.5 and one k-point, which can make like atoms differ, it has 68% on W1 (mostly d), 6% on O1 (mostly p) and 5% on O3 (mostly p), and 1% on the half of the atoms that is furthest from the defect.", "bonds_and_near_distances_that_change_most_Å_from_-1_to_-2": ["Zr2–O1 2.302 → 2.085", "W1–O1 1.845 → 2.035", "Hf1–O1 3.101 → 2.963", "Zr3–O1 2.382 → 2.248", "Zr4–O3 2.276 → 2.150", "O10–Zr2 2.267 → 2.393"], "columns": "atom | place at x = 0, in Å from the defect's middle | move to x = 1, in Å | moments at x = 0 and 1, in μB | Bader charges likewise", "nearest_atoms": ["O1 | -0.26 -0.46 -1.02 | -0.10 0.13 -0.07 | -0.01 0.03 | -1.21 -1.29", "O2 | -0.07 0.90 0.83 | 0.05 0.03 0.02 | 0.05 0.05 | -1.27 -1.29", "W1 | 0.66 -0.93 0.51 | 0.02 -0.02 0.04 | 0.77 1.53 | 2.85 2.47", "O3 | 2.32 -0.17 -0.22 | -0.05 0.12 -0.21 | 0.03 0.06 | -1.31 -1.35", "O4 | 1.09 -0.32 2.46 | -0.04 -0.03 0.06 | 0.02 0.04 | -1.30 -1.31", "O5 | -0.79 -2.06 1.52 | -0.05 -0.04 0.06 | 0.03 0.05 | -1.36 -1.37", "Hf1 | -2.07 1.51 0.55 | 0.05 -0.03 0.01 | 0.01 0.01 | 2.76 2.75", "Zr1 | 0.17 1.49 2.89 | 0.01 -0.01 0.01 | 0.01 0.01 | 2.73 2.72", "O6 | 1.80 -2.44 1.59 | 0.00 -0.04 0.04 | 0.00 0.02 | -1.35 -1.36", "Zr2 | 0.26 1.44 -2.22 | -0.01 -0.08 0.07 | 0.00 0.01 | 2.74 2.74", "O7 | 1.55 -2.47 -0.85 | -0.03 0.04 0.01 | 0.01 0.02 | -1.36 -1.37", "O8 | -1.02 2.68 -0.87 | -0.01 0.02 0.01 | 0.00 0.00 | -1.40 -1.41", "Zr3 | -2.29 -1.15 -2.05 | 0.04 0.04 0.04 | 0.00 0.01 | 2.75 2.74", "O9 | -1.76 0.65 2.54 | 0.01 -0.02 0.00 | 0.00 0.00 | -1.35 -1.35", "Zr4 | 2.86 -1.22 -2.17 | -0.02 0.04 0.00 | 0.01 0.02 | 2.74 2.73", "O10 | 1.84 2.52 -3.43 | 0.03 0.02 -0.02 | 0.00 0.00 | -1.38 -1.38"]}, "curves_in_HSE06": {"columns": "x | Q in u½Å | the cell's energy in eV above its own minimum, of W_Hf–O_i(-1) | of W_Hf–O_i(-2). Brackets mark a point that the curve leaves out, as one charge's electrons are changing their state there or before it, and a dash one that wasn't obtained.", "points": ["-1.47 | -3.66 | 2.634 | –", "-1.12 | -2.80 | 1.430 | –", "-0.77 | -1.92 | 0.627 | (2.373)", "-0.40 | -1.00 | 0.159 | 1.690", "0.00 | 0.00 | 0.000 | 0.872", "0.25 | 0.62 | 0.055 | 0.493", "0.50 | 1.25 | 0.211 | 0.220", "0.75 | 1.87 | 0.456 | 0.056", "1.00 | 2.49 | 0.772 | 0.000", "1.40 | 3.48 | 1.413 | 0.145", "1.80 | 4.49 | (2.318) | 0.611", "2.20 | 5.49 | – | 1.415", "2.61 | 6.49 | – | 2.620"]}, "host_crystal": {"primitive_cell_Å": ["0.0000 5.0511 0.0000", "-0.0077 0.0000 5.0781", "5.2654 0.0000 -0.0080"], "supercell_matrix": [[-2, 1, -1], [1, -2, -1], [-1, -2, 1]], "nearest_image_Å": 12.5, "means_over_directions_in_r²SCAN": {"optical_permittivity": 4.88, "static_permittivity": 23.6, "mean_longitudinal_optical_phonon_meV": 83}, "masses_of_one_band_and_valley_in_HSE06": {"electron": {"density_of_states": 1.8, "harmonic_mean": 1.8}, "hole": {"density_of_states": 2.5, "harmonic_mean": 1.7}}}, "run_times": ["HSE06 relaxation and search for lower electronic states in our DFT code, 3 runs (145 atoms): 28 to 39 s each on one H100.", "HSE06 in our DFT code: both charges' relaxations, the points of both curves, and the searches for lower electronic states (145 atoms): 308 s on one H100.", "HSE06 relaxation of the perfect supercell, and band edges in the primitive cell, in our DFT code (144 atoms): 24 s on one H200.", "HSE06 electron–phonon couplings with the band edges in our DFT code (145 atoms): 225 s on one H100.", "DD-r²SCAN in our DFT code: both charges' relaxations, the points of both curves, and the searches for lower electronic states (145 atoms): 371 s on one H100.", "DD-r²SCAN relaxation of the perfect supercell, and band edges in the primitive cell, in our DFT code (144 atoms): 24 s on one H200.", "HISS in our DFT code: both charges' relaxations, the points of both curves, and the searches for lower electronic states (145 atoms): 371 s on one H100.", "HISS relaxation of the perfect supercell, and band edges in the primitive cell, in our DFT code (144 atoms): 34 s on one H200.", "r²SCAN in our DFT code: both charges' relaxations, the points of both curves, and the searches for lower electronic states (145 atoms): 1,210 s on 32 vCPUs (Intel Xeon 6975P-C).", "r²SCAN relaxation of the perfect supercell, and band edges in the primitive cell, in our DFT code (144 atoms): 17 s on 32 vCPUs (AMD EPYC)."]}